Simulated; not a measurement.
{"formula": "Ba3(BO3)P", "space_group": "P6_3/mmc", "property": "point defect", "of": {"defect": "Si on B's site"}, "method": {"name": "HSE06 supercell at one k-point, with the atoms held where r²SCAN left them after a search in PBEsol, and corrected for its size", "program": "VASP 6.6.1, with our DFT code for the band gap and the permittivities, and pydefect 0.10.1 for the correction", "known_error": "Twenty donors' levels were 0.13 eV from measured ones on average, but the eight deeper than 0.1 eV were 0.3 off and the worst 1.2; it binds localised holes less deeply than our study in r²SCAN, by up to 2 eV in the widest gaps."}, "notes": ["Charges from +1 to −1 were calculated, in a supercell of 48 atoms whose images lie 9.6 Å apart. There, at one mean-value k-point, away from Γ, VASP relaxed eight defect structures with PBEsol, and then, with r²SCAN, the best at each charge that the defect held. A relaxation stops, often at its first step in the second functional, once it is predicted to gain under 4 meV more in the first or 8 meV in the second, and that gain is counted. One that runs out of steps may have up to 50 meV left. The size correction (after Kumagai and Oba) uses a static permittivity of 14.5 to 15.4 by axis.", "Only the nearest neighbours are listed, so longer bonds may be left out.", "The remaining notes are on the crystal's structure and ground state.", "The gap in r²SCAN is typically 20 to 30% too narrow, by our tests."], "caution": "Some of these results are doubtful; see the notes after them.", "values": {"host_band_gap_eV": 2.27, "stable_charges": [1, 0, -1], "transition_levels": [{"charges": "+1/0", "above_valence_band_eV": 0.6, "below_conduction_band_eV": 1.67}, {"charges": "0/-1", "above_valence_band_eV": 1.06, "below_conduction_band_eV": 1.21}]}, "structure": {"cell": {"a": 5.515, "c": 13.615}, "sites": [["Ba", "2b", 0, 0, 0.25], ["Ba", "4f", "1/3", "2/3", 0.5989], ["B", "2c", "1/3", "2/3", 0.25], ["P", "2a", 0, 0, 0], ["O", "6h", 0.4785, 0.957, 0.25]], "relaxed_in": "r²SCAN", "starting_structure": "a measured one from the Crystallography Open Database"}, "ground_state": {"method": "r²SCAN", "program": "our DFT code", "energy_above_hull_meV_per_atom": 0, "magnetic_order": "none"}, "notes_on_the_results": {"notes": ["VASP then ran HSE06 on four of the defect's structures and on the perfect cell, with the atoms held. Those are the states that were stable in r²SCAN or might become so, and the hybrid hasn't tested any other charge. The valence-band top is the perfect cell's highest level, moved by r²SCAN's step from its k-point to the true top, and the gap of 2.3 eV is HSE06's by our DFT code.", "As the Fermi level rises through the gap, the defect's charge goes from +1 to 0, then −1. (+1/0) lies 0.60 eV above the valence-band top and 1.67 eV below the conduction-band bottom. (0/−1) lies 1.06 eV above the valence-band top and 1.21 eV below the conduction-band bottom.", "Counting from the valence-band top, the study from r²SCAN's energies, in the same gap, has (+1/0) unsettled at 0.52 eV; (0/−1) at 1.10 eV. That study's energy at a charge of 0 isn't plain r²SCAN's, whose self-interaction tends to spread a carrier. The trapped hole's energy is taken from its orbital, as calculated in the same structure without that carrier.", "At a charge of +1, it has 3 O at 1.56 Å, where B had 3 O at 1.39 Å. At a charge of 0, with one unpaired electron and 37% of the atoms' spin on one Si, it has 3 O at 1.62 Å, where B had 3 O at 1.39 Å, and lies 0.5 Å off the site. At a charge of −1, it has 3 O at 1.67 Å, where B had 3 O at 1.39 Å, and lies 0.7 Å off the site.", "With self-interaction taken out, the study in r²SCAN traps a hole 1.10 eV from the valence-band top, at a charge of 0. Methods can differ by half an eV or more on such a carrier, even on one structure."]}, "run_times": {"this_property": ["Our DFT code, r²SCAN single point (16 atoms, 32 k-points): 7 s on 4 vCPUs (AMD EPYC).", "Our DFT code, HSE06 single point with band energies (16 atoms, 32 k-points, bands at 1 k-point): 40 s on 16 vCPUs (AMD EPYC).", "Our DFT code, r²SCAN single point with band energies (16 atoms, 81 k-points, bands at 4 k-points): 11 s on 4 vCPUs (AMD EPYC).", "Our DFT code, r²SCAN DFPT Γ-point phonons, permittivity and Born charges with their ground state (16 atoms, 50 k-points, further k-points of its own for the field's response): 51 s on 16 vCPUs (AMD EPYC).", "pydefect, finite-size charge corrections, 14 runs: 2 to 3 s each on 4 vCPUs, summing to 30 s.", "Its runs, timed or not, include those on the perfect crystal, and the semilocal search for the defect's structures."]}}